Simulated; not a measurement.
{"property": "formation energy and charge levels of a defect in a 2D semiconductor or insulator", "host": "monolayer PdSe₂ (pentagonal)", "formula": "PdSe2", "defect": "Pt on a site of Pd beside an adatom of H", "symbol": "Pt_Pd–H_ad", "series": ["Atoms on a site of Pd, beside an adatom of H, in monolayer PdSe₂, with what is put in changing", "Monolayers with Pt on the site of a cation beside H as an adatom, with the host changing"], "method": "Plane-wave PAW DFT in our DFT code, on a free-standing monolayer that repeats only in its plane, with no symmetry and no vibrations. r²SCAN+rVV10 made 116 rough relaxations in a cell of 48 sites at one k-point, from different sites, remade bonds, random moves and net spins, and from the lowest neutral shapes among 120 relaxations in a learned potential. The search had no starts from the learned potential PET-MAD. In 3,051 other cases its starts gave a neutral form over 0.1 eV (4% of a typical gap) below the other first starts' in 1.0%, and such a form of another defect in 2.4%. That test covered only neutral states. r²SCAN+rVV10 relaxed the lowest few at each charge in the main cell of 72 sites at Γ, and HSE06, which has no dispersion here, relaxed the lowest few of those, and each charge's shape at the next. r²SCAN+rVV10 also tried HSE06's lowest. rev-vdW-DF2 relaxed only r²SCAN+rVV10's lowest, or failing that HSE06's. Each of these three functionals has its own lattice, which is held. Forces were brought under 0.025 eV/Å. The charges from −2 to +2 were tried. The screened hybrid is a single point on HSE06's structure. It is r²SCAN with a share of exact exchange that follows the sheet's calculated screening, from 7% at short range to 100% at long range. Spin–orbit coupling is only in the values that name it, which are single points with any moment along the normal. Each listed charge's lowest state in the main cell was tested by our DFT code's search for lower electronic states. A charged cell is corrected to a lone defect by our own form of the dielectric-slab correction (after Komsa and others, Phys. Rev. X 4, 031044), with r²SCAN+rVV10's static polarisabilities and the far atoms' potentials.", "lab_check_and_known_error": "This kind missed its lab check for levels, sites and ionisation energies, and passed it for the type of doping. The levels were measured by tunnelling in Mo and W dichalcogenides on substrates, while these sheets are free, and are themselves uncertain by 0.1 to 0.35 eV. With spin–orbit shifts added, HSE06's one-electron levels missed 21 measured depths by 0.30 eV on average (14% of the gap, against a mark of 10%), mostly by being shallower, and ordered 87% of clearly different pairs rightly. Its charge transition levels missed 12 by 0.29 eV (15%), the screened hybrid's by 0.27 (14%), and both ordered only 55% rightly. HSE06 had the measured type of doping in 24 of 26 cases, and the site, shape or spin in 10 of 14, some of them measured on thicker crystals, and two hosts' ionisation energies missed by 3% on average. Before doubtful measurements were set aside those were 25 of 29, 10 of 15 and, for three hosts, 6%. No formation energy was checked against a measurement. In r²SCAN+rVV10, and mostly in Mo and W dichalcogenides, a cell about twice as large moved formation energies and levels by 0.02 eV on average (under 1% of the mean energy or gap), though a shallow carrier's can move by 0.2. In that functional VASP repeated 49 formation energies to 0.02 eV on average (0.7% of their mean size), and 99 levels to under 0.01 eV (0.3% of the gap). In 59 cases from across this kind, a search with three times the starts found an HSE06 state that was over 0.1 eV lower (4% of a typical gap) at 10 of 195 charges, by up to 0.85 eV, though at none in a Mo or W dichalcogenide.", "definitions": "A defect counts as named while its guests stay near their sites and no other atom leaves its own by most of a bond. Other defects of the same atoms, such as swaps, weren't searched in full. Charge transition levels are thermodynamic, between the lowest shapes and spins found at each charge, and include the weakly screened energy of charging a sheet in vacuum. Of the band gaps, only the screened hybrid's and G₀W₀'s have that energy too, so a level just beyond another method's edge (a negative depth) can be inside a free sheet's gap. The screened hybrid's depths can be a few tenths of an eV too large, as its gap is mostly wider than G₀W₀'s and lacks spin–orbit coupling. A substrate or a dielectric would narrow the gap, and make donors and acceptors shallower. A carrier spreads over the cell if its mean weight on the outer half of the atoms is over 60% of that on all. A charge that is only such a carrier isn't counted, and a method that doesn't hold a charge has no value for its levels. A defect that is positive at mid-gap acts as a donor, and one that is negative as an acceptor, while a neutral one may still be a deep trap. There two charges are given where a level lies within 0.1 eV, and a neutral defect's spread carrier counts as given up. The screening length is 2π times the in-plane polarisability. One-electron levels are Kohn–Sham eigenvalues above that method's valence band, aligned by the far atoms with no charge correction. They're among the ten bands on either side of the last filled one, less those that spread over the cell. Without spin or spin–orbit coupling each holds two electrons. HSE06's solid reservoirs have r²SCAN+rVV10's cells, which are scaled to its own minimum unless they hold layers, chains or molecules. In a limit that is rich in one of the host's elements, the monolayer sets the other's, and no further compound is considered. A method in which the monolayer is unstable against its elements has no such limits. Heights count from the bent sheet, and nearest atoms are in Å from the defect's middle, with z along the normal. Moments are Hirshfeld's. A small v is a vacancy.", "notes": ["HSE06 suits metals poorly, so its formation energies that rest on metallic Pd are less sure, though the levels don't rest on that. In HSE06, r²SCAN+rVV10 and rev-vdW-DF2 that metal has a cohesion of about 3.0, 4.4 and 4.0 eV an atom.", "HSE06 suits metals poorly, so its formation energies that rest on metallic Pt are less sure, though the levels don't rest on that. In HSE06, r²SCAN+rVV10 and rev-vdW-DF2 that metal has a cohesion of about 4.9, 6.1 and 5.9 eV an atom.", "Pt_Pd–H_ad(+1) is counted, in r²SCAN+rVV10 and the runs that start from it, with another shape. There: One Pt lies 0.10 Å along the normal from a site of Pd, with 1 H at 1.51 Å and 4 Se at 2.46 (×2) and 2.49 (×2) Å. One H lies 1.47 Å along the normal and 0.62 Å sideways from a site of Pd, with 1 Pt at 1.51 Å. The Pt and the H are 1.52 Å apart.", "At the charge +2, r²SCAN+rVV10 didn't hold a further hole at the defect.", "At the charge -2, r²SCAN+rVV10 didn't hold a further electron at the defect."], "host_values": {"lattice_constants_Å": {"HSE06": [5.681, 5.846], "r²SCAN+rVV10": [5.642, 5.846], "rev-vdW-DF2": [5.678, 5.882]}, "bonds_in_HSE06_Å": {"Se–Se": [2.37], "Pd–Se": [2.43, 2.44]}, "band_gap_eV": {"HSE06": 2.21, "screened hybrid": 2.8, "r²SCAN+rVV10": 1.61, "rev-vdW-DF2": 1.39, "r²SCAN+rVV10 with spin–orbit coupling": 1.6, "G₀W₀ from r²SCAN, on HSE06's structure": 2.54}, "valence_band_from_the_vacuum_eV": {"HSE06": -5.97, "screened hybrid": -6.3, "r²SCAN+rVV10": -5.61, "rev-vdW-DF2": -5.6, "r²SCAN+rVV10 with spin–orbit coupling": -5.61}, "static_screening_length_in_r²SCAN+rVV10_Å": 28.5, "formation_energy_eV_per_formula_unit": {"HSE06": -1.3, "r²SCAN+rVV10": -0.51, "rev-vdW-DF2": -0.38}}, "energy_to_part_it_into_its_two_neutral_defects_eV": {"HSE06": 0.03, "r²SCAN+rVV10": 0.04, "rev-vdW-DF2": 0.03}, "states": [{"charge": 1, "method": "HSE06", "net_spin_μB": 0, "structure": "One Pt lies on a site of Pd, with 4 Se at 2.43 (×3) and 2.44 Å. One H lies 1.08 Å beyond the sheet's outer plane of atoms, leaning from its nearest atom, with 1 Se at 1.48 Å. The Pt and the H are 3.56 Å apart.", "Bader_charges_e": ["Pt +0.01", "H -0.02"], "charge_correction_eV": 0.69, "nearest_atoms": ["Pt 1.53 -0.18 0.08", "H -1.53 0.18 -1.70", "Se -1.97 0.53 -0.34", "Se 2.13 -2.40 -0.69", "Se -0.60 -0.96 0.90", "Se 3.73 0.50 -0.70", "Se 0.97 2.08 0.81", "Pd -1.28 2.79 0.11", "Pd -4.22 -0.22 0.04", "Se -3.58 -2.46 -0.66", "Se 4.99 -0.89 0.77", "Se 2.15 3.44 -0.73", "Se 0.91 -3.82 0.78", "Pd -1.33 -3.13 0.08"], "next_states_found": [{"higher_by_eV": {"HSE06": 0.0}, "net_spin_μB": 0, "structure": "One Pt lies 0.07 Å along the normal from a site of Pd, with 1 H at 1.51 Å and 4 Se at 2.45 and 2.48 (×3) Å. One H lies 1.44 Å along the normal and 0.61 Å sideways from a site of Pd, with 1 Pt at 1.51 Å. The Pt and the H are 1.51 Å apart."}]}, {"charge": 0, "method": "HSE06", "net_spin_μB": 1, "structure": "One Pt lies 0.06 Å along the normal and 0.07 Å sideways from a site of Pd, with 4 Se at 2.42 (×3) and 2.45 Å. One H lies 0.40 Å beyond the sheet's outer plane of atoms, leaning from its nearest atom, with 1 Se at 1.48 Å. Of the host's atoms, these have drawn apart: Se–Se from 2.37 to 3.48 Å. The sheet bends by 0.4 Å across the cell. The Pt and the H are 2.88 Å apart.", "largest_moments_μB": ["Se 0.67", "Pt 0.11", "Se 0.07"], "Bader_charges_e": ["Pt +0.02", "H -0.06"], "nearest_atoms": ["Pt 1.28 -0.01 0.03", "H -1.28 0.01 -1.28", "Se -2.37 0.96 -1.57", "Se 3.50 0.69 -0.74", "Se 0.56 2.26 0.49", "Se -0.78 -0.74 1.02", "Se 1.92 -2.26 -0.58", "Pd -1.58 3.00 -0.46", "Pd -4.30 0.07 -0.32", "Se -3.59 -2.21 -0.78", "Pd -1.44 -2.91 0.20", "Se 4.78 -0.64 0.75", "Se 1.95 3.63 -0.86"], "next_states_found": [{"higher_by_eV": {"HSE06": 0.02}, "net_spin_μB": 1, "structure": "One Pt lies 0.14 Å along the normal and 0.06 Å sideways from a site of Pd, with 4 Se at 2.39, 2.43 (×2) and 2.45 Å. One H lies 0.37 Å beyond the sheet's outer plane of atoms, leaning from its nearest atom, with 1 Se at 1.48 Å. Of the host's atoms, these have drawn apart: Se–Se from 2.37 to 3.44 Å. The sheet bends by 0.3 Å across the cell. The Pt and the H are 3.23 Å apart."}]}, {"charge": -1, "method": "HSE06", "net_spin_μB": 0, "structure": "One Pt lies 0.18 Å along the normal and 0.10 Å sideways from a site of Pd, with 4 Se at 2.42 (×2) and 2.45 (×2) Å. One H lies in the sheet's middle plane, bridging two atoms, with 2 Se at 1.71 and 1.73 Å. Of the host's atoms, these have drawn apart: Se–Se from 2.37 to 3.44 Å. The sheet bends by 0.3 Å across the cell. The Pt and the H are 3.00 Å apart.", "Bader_charges_e": ["Pt +0.02", "H +0.13"], "charge_correction_eV": 0.69, "nearest_atoms": ["Pt 0.05 1.49 -0.29", "H -0.05 -1.49 0.06", "Se -0.89 -2.31 1.30", "Se 0.77 -0.65 -1.21", "Se -2.09 0.72 0.62", "Se -0.61 3.65 0.57", "Se 2.24 2.21 -1.00", "Pd -2.90 -1.53 0.14", "Pd 2.82 -1.42 -0.12", "Pd -0.14 -4.43 0.35", "Se 2.00 -3.65 -0.59", "Se 3.42 0.83 0.54", "Se -3.47 2.10 -0.76", "Se 0.58 5.10 -0.89"], "next_states_found": [{"higher_by_eV": {"HSE06": 0.03}, "net_spin_μB": 0, "structure": "One Pt lies 0.09 Å along the normal from a site of Pd, with 4 Se at 2.42 (×3) and 2.47 Å. One H lies 1.53 Å beyond the sheet's outer plane of atoms, leaning from its nearest atom, with 1 Se at 1.50 Å. Of the host's atoms, these have drawn apart: Se–Se from 2.37 to 3.21 Å. The sheet bends by 0.3 Å across the cell. The Pt and the H are 2.92 Å apart."}]}], "lowest_neutral_shapes_of_the_search": [{"method": "r²SCAN+rVV10, roughly, in the small cell", "above_the_lowest_eV": 0.0, "net_spin_μB": 1, "structure": "One Pt lies 0.07 Å along the normal and 0.09 Å sideways from a site of Pd, with 4 Se at 2.42 (×3) and 2.45 Å. One H lies 0.43 Å beyond the sheet's outer plane of atoms, leaning from its nearest atom, with 1 Se at 1.48 Å. Of the host's atoms, these have drawn apart: Se–Se from 2.39 to 3.48 Å. The sheet bends by 0.3 Å across the cell. The Pt and the H are 2.82 Å apart."}, {"method": "r²SCAN+rVV10, roughly, in the small cell", "above_the_lowest_eV": 0.03, "net_spin_μB": 1, "structure": "One Pt lies 0.15 Å along the normal and 0.06 Å sideways from a site of Pd, with 4 Se at 2.40 and 2.44 (×3) Å. One H lies 0.42 Å beyond the sheet's outer plane of atoms, leaning from its nearest atom, with 1 Se at 1.48 Å. Of the host's atoms, these have drawn apart: Se–Se from 2.39 to 3.44 Å. The sheet bends by 0.3 Å across the cell. The Pt and the H are 3.26 Å apart."}, {"method": "r²SCAN+rVV10, roughly, in the small cell", "above_the_lowest_eV": 0.06, "net_spin_μB": 1, "structure": "One Pt lies 0.19 Å along the normal and 0.09 Å sideways from a site of Pd, with 4 Se at 2.42 (×3) and 2.46 Å. One H lies 1.57 Å beyond the sheet's outer plane of atoms, leaning from its nearest atom, with 1 Se at 1.48 Å. Of the host's atoms, these have drawn apart: Se–Se from 2.39 to 3.18 Å. The sheet bends by 0.2 Å across the cell. The Pt and the H are 3.03 Å apart."}, {"method": "r²SCAN+rVV10, roughly, in the small cell", "above_the_lowest_eV": 0.07, "net_spin_μB": 1, "structure": "One Pt lies 0.09 Å along the normal and 0.06 Å sideways from a site of Pd, with 4 Se at 2.42 (×3) and 2.48 Å. One H lies 1.59 Å beyond the sheet's outer plane of atoms, leaning from its nearest atom, with 1 Se at 1.49 Å. Of the host's atoms, these have drawn apart: Se–Se from 2.39 to 3.20 Å. The sheet bends by 0.3 Å across the cell. The Pt and the H are 2.95 Å apart."}], "run_times": ["r²SCAN+rVV10 single point in our DFT code (48 atoms): 26 s on 4 vCPUs (AMD EPYC).", "r²SCAN+rVV10 rough relaxations of the search, up to eight in turn, in our DFT code, 20 runs (49 atoms): 169 to 2,555 s each on 4 vCPUs (AMD EPYC 9755).", "relaxations with a learned potential, and not DFT (49 atoms): 10 s on one shared H100.", "r²SCAN+rVV10 single point in our DFT code, 5 runs (72 to 73 atoms): 35 to 221 s each on 16 vCPUs (AMD EPYC, AMD EPYC 9755).", "r²SCAN+rVV10 relaxation in our DFT code, 13 runs (73 atoms): 132 to 568 s each on 16 vCPUs (AMD EPYC 9755).", "HSE06 single point in our DFT code (72 atoms): 16 s on one H100.", "HSE06 relaxation in our DFT code, 10 runs (73 atoms): 13 to 40 s each on one H100.", "HSE06 search for a lower electronic state in our DFT code, 6 runs (73 atoms): 37 to 61 s each on one H100.", "r²SCAN+rVV10 search for a lower electronic state in our DFT code, 5 runs (73 atoms): 455 to 550 s each on 16 vCPUs (AMD EPYC 9755).", "screened hybrid single point in our DFT code (72 atoms): 30 s on one H200.", "screened hybrid single point with a search for a lower electronic state in our DFT code, 3 runs (73 atoms): 49 to 111 s each on one H100.", "rev-vdW-DF2 single point in our DFT code (72 atoms): 33 s on 16 vCPUs (AMD EPYC).", "rev-vdW-DF2 relaxation with a search for a lower electronic state in our DFT code, 3 runs (73 atoms): 109 to 452 s each on 16 vCPUs (AMD EPYC 9755).", "r²SCAN+rVV10 spin–orbit single point in our DFT code (72 atoms): 17 s on one H100.", "r²SCAN+rVV10 spin–orbit single point with a search for a lower electronic state in our DFT code, 3 runs (73 atoms): 21 to 33 s each on one H100."]}